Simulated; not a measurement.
{"material": "amorphous SiO₂/largely crystalline HfO₂ with an oxide layer of 75% Sc and 25% Ga", "family": "dipole layers between amorphous silica and largely crystalline hafnia", "design": {"dopant": "Ga", "codopant": "Sc", "share": 75}, "added_cations_1e14_per_cm2": {"Ga": 1.81, "Sc": 5.44}, "method": "Learned potentials made this structure. NEP89 quenched the two films, and PET-MAD relaxed them, and then, with every mass set to 25 u, melted the middle of the stack at 5000 K, held it at 3200 K for 4.5 ps, cooled it to 1400 K in 9 ps and then to 100 K, and relaxed it. r²SCAN at 500 eV (PAW, Γ point, dipole correction) then relaxed it for up to 12 steps, towards 0.12 eV/Å. Atoms tagged 0 stayed where the potentials put them, and those tagged 2 moved as one body. The undoped stacks' and crystalline oxides' values were calculated beforehand in the DFT code, with the same PAW files. A threshold shift is the vacuum step of a blank, which is the same stack with a layer of HfO₂, less this stack's.", "check_against_measurements": "This method missed its check: for six elements, differences between mean shifts were 0.32 V off, where 0.25 was allowed and predicting no change gives 0.44. That supports a large change's direction, and not its size. The other quantities are unchecked. No measured shift was compared for Ga. Measured with Sc alone, in other stacks: −0.05 V for a whole film of its oxide, with fixed charge taken out (Adachi et al., ECS Transactions 11(4), 157, 2007).", "limits": "There is no silicon channel, gate metal or fixed charge, and the layer was put at the interface by hand. The potentials have no explicit long-range electrostatics. PET-MAD's energies favour large dipoles more than r²SCAN's do, so it probably exaggerates differences between layers. The slab's free faces can set its gap. The melt's height is fixed by an assumed volume for each oxide, which the added thickness mostly repeats.", "note": "This is one small glass. Its step scatters from glass to glass by 0.6 to 1.2 V, depending on the layer, so only the mean of many is a prediction. A state's shares are as the DFT code divides it among the atoms, and another division would give other shares.", "zero_of_the_shifts": "The blank only adds HfO₂ to HfO₂, which should shift nothing, yet its vacuum step lies 0.26 ± 0.05 V from that of the stack with no layer, for an unknown cause. So the zero of these shifts is unsure by about that much, and those from the blank were mostly more negative than the measured ones. This layer's mean shift is negative from the blank and positive from the stack with no layer, so the calculation doesn't show which way it moves a threshold.", "threshold_shift_of_all_cells_V": {"mean": -0.206, "standard_error": 0.065, "cells": 125, "mean_from_the_stack_with_no_layer": 0.062}, "r2SCAN": {"vacuum_step_hafnia_less_silica_eV": -1.036, "slab_gap_eV": 4.291, "highest_filled_state_shares": {"O": 0.95, "Si": 0.0, "Hf": 0.05, "Sc": 0.0, "Ga": 0.0}, "lowest_empty_state_shares": {"O": 0.39, "Si": 0.01, "Hf": 0.42, "Sc": 0.16, "Ga": 0.02}, "threshold_shift_V": -0.066, "largest_force_left_eV_per_angstrom": 0.111, "dopants": {"Ga": {"effective_coordination_number": 4.28, "oxygen_bond_angstrom": 1.882, "share_of_its_oxygens_on_Si": 0.33, "share_of_its_oxygens_on_Hf": 0.56}, "Sc": {"effective_coordination_number": 4.81, "oxygen_bond_angstrom": 2.063, "share_of_its_oxygens_on_Si": 0.42, "share_of_its_oxygens_on_Hf": 0.62}}, "Si_O_Si_bridges": 42, "oxygens_on_one_Si": 12, "O_O_bonds": 0}, "structure_from_the_learned_potentials": {"cell_angstrom": [10.5, 10.5, 28.0], "elements": "O Si O Si O O Si Si O Si O Si O O O O Si O O O O Si Si O O O Si O O O O O Si O O O O Si O O O O Si O O Si Si Si O O O Si O O Si O O O O O O Si Si O O O O O Si Si Si Si O O O O O Hf O Hf O Hf O O O O Hf O O O Hf O O O Hf Hf O O O O O Hf O O O Hf O O O O O Hf Hf Hf Hf Hf Hf O O Hf O O O O Hf Hf O Hf O O Hf O Hf O O O O Hf Hf Hf O O O O Sc Sc O O O O O O Sc O O O Ga Ga O Sc Sc Sc O O", "tags": "11000111100000111010100001100110101010001001010000001100100111111111110012121112111122121221121111122122122212211212212221221212222211112212121111111111111111111111", "positions_angstrom": [[2.105, 8.525, 15.987], [6.88, 1.22, 10.464], [5.775, 4.204, 5.276], [0.482, 7.724, 5.919], [7.397, 4.171, 7.285], [2.909, 3.676, 9.686], [4.695, 10.226, 11.628], [5.838, 7.437, 12.243], [6.624, 4.275, 12.442], [7.151, 4.893, 5.839], [1.87, 5.605, 8.154], [2.647, 4.184, 8.164], [4.549, 8.046, 6.177], [10.038, 4.964, 7.15], [6.943, 2.433, 9.382], [7.113, 5.276, 10.051], [6.316, 6.588, 9.552], [0.224, 9.252, 5.374], [7.5, 7.714, 9.487], [6.677, 8.81, 7.29], [5.396, 1.086, 11.118], [1.114, 0.074, 5.827], [10.056, 5.0, 5.519], [2.691, 8.866, 8.08], [0.391, 0.531, 7.195], [0.477, 6.647, 12.115], [2.272, 3.261, 11.128], [0.072, 7.45, 7.494], [1.223, 1.496, 5.046], [10.213, 5.9, 9.665], [10.287, 0.012, 11.804], [8.544, 4.627, 5.015], [2.547, 9.099, 9.663], [0.797, 4.043, 5.039], [1.607, 1.79, 11.021], [3.434, 2.932, 5.33], [7.084, 10.29, 9.667], [5.918, 7.465, 6.808], [4.088, 4.281, 7.429], [10.306, 6.548, 5.037], [5.325, 6.839, 13.661], [8.363, 1.619, 7.38], [0.286, 5.98, 8.175], [1.008, 4.24, 11.346], [2.669, 10.062, 5.88], [7.547, 5.281, 11.612], [9.507, 0.617, 8.003], [7.537, 9.067, 8.635], [5.611, 6.534, 8.1], [2.092, 7.518, 5.867], [8.942, 9.605, 8.107], [4.738, 3.371, 6.233], [7.761, 1.529, 11.833], [9.882, 1.239, 9.475], [7.131, 2.637, 7.77], [1.788, 3.089, 7.292], [9.088, 4.852, 11.788], [5.706, 2.26, 7.003], [6.842, 6.506, 5.871], [7.394, 6.797, 12.301], [3.887, 9.693, 10.336], [0.493, 0.695, 10.558], [6.584, 9.621, 15.484], [5.29, 6.93, 10.776], [3.26, 3.337, 12.424], [2.201, 7.786, 10.544], [5.731, 9.051, 12.146], [1.316, 10.092, 9.737], [2.022, 7.223, 12.043], [10.471, 5.423, 11.182], [1.808, 2.898, 5.655], [3.081, 8.616, 6.514], [2.044, 8.287, 13.326], [1.878, 8.999, 22.981], [5.698, 2.261, 14.218], [5.379, 8.997, 22.977], [1.962, 7.812, 19.049], [7.382, 2.784, 13.531], [0.035, 5.05, 17.141], [3.629, 2.599, 22.544], [10.358, 8.032, 17.685], [3.354, 1.517, 18.839], [5.358, 0.514, 19.169], [7.353, 5.459, 16.959], [3.632, 4.069, 21.153], [7.131, 4.068, 21.162], [2.262, 3.996, 16.778], [1.887, 6.556, 22.926], [3.557, 5.545, 17.182], [0.128, 4.072, 21.165], [7.128, 2.595, 22.548], [1.903, 5.284, 19.284], [0.832, 3.281, 15.376], [8.878, 6.555, 22.933], [3.67, 6.627, 18.895], [0.286, 6.409, 18.84], [9.979, 7.051, 15.026], [6.832, 2.991, 17.777], [0.233, 0.127, 17.189], [1.882, 3.748, 22.973], [7.133, 1.342, 20.962], [8.688, 4.073, 17.835], [3.637, 6.597, 20.967], [0.121, 1.346, 20.967], [8.835, 2.701, 19.347], [5.381, 5.186, 21.45], [0.126, 9.317, 21.168], [7.132, 6.595, 20.971], [3.384, 3.52, 15.209], [3.627, 9.317, 21.161], [8.877, 3.746, 22.981], [10.421, 1.466, 18.797], [0.157, 1.364, 15.479], [3.63, 7.848, 22.554], [1.642, 9.295, 17.796], [0.128, 7.85, 22.561], [8.879, 5.187, 21.457], [1.715, 0.231, 19.366], [5.38, 1.303, 22.913], [7.129, 7.847, 22.558], [3.628, 1.342, 20.962], [5.425, 5.05, 15.38], [7.131, 9.314, 21.163], [5.38, 6.553, 22.927], [7.01, 6.08, 15.008], [0.127, 2.599, 22.551], [5.246, 5.298, 19.225], [5.38, 10.431, 21.444], [0.131, 6.598, 20.976], [8.877, 8.998, 22.985], [1.877, 10.434, 21.45], [5.376, 3.745, 22.974], [5.449, 4.489, 17.394], [2.146, 0.884, 14.89], [4.054, 3.019, 17.752], [8.857, 0.125, 19.252], [1.877, 1.307, 22.918], [8.877, 10.435, 21.451], [7.282, 1.295, 18.833], [1.882, 5.188, 21.451], [1.874, 5.653, 14.918], [8.875, 1.304, 22.924], [1.629, 2.54, 18.183], [4.75, 8.117, 18.289], [3.104, 9.684, 14.594], [8.923, 0.132, 13.158], [6.822, 10.315, 17.024], [8.309, 4.565, 14.574], [3.074, 6.09, 12.367], [9.54, 2.31, 17.031], [3.368, 0.039, 17.474], [7.349, 8.12, 15.609], [3.734, 2.056, 13.901], [7.233, 10.35, 14.251], [9.992, 9.965, 14.771], [9.193, 1.896, 14.12], [5.06, 9.73, 17.623], [1.287, 7.384, 14.804], [9.088, 5.391, 19.299], [10.318, 4.946, 15.056], [9.352, 8.643, 16.082], [3.742, 5.167, 13.96], [4.963, 9.476, 15.554], [3.817, 0.126, 12.925]]}, "structure_after_r2SCAN": {"cell_angstrom": [10.5, 10.5, 28.0], "elements": "O Si O Si O O Si Si O Si O Si O O O O Si O O O O Si Si O O O Si O O O O O Si O O O O Si O O O O Si O O Si Si Si O O O Si O O Si O O O O O O Si Si O O O O O Si Si Si Si O O O O O Hf O Hf O Hf O O O O Hf O O O Hf O O O Hf Hf O O O O O Hf O O O Hf O O O O O Hf Hf Hf Hf Hf Hf O O Hf O O O O Hf Hf O Hf O O Hf O Hf O O O O Hf Hf Hf O O O O Sc Sc O O O O O O Sc O O O Ga Ga O Sc Sc Sc O O", "tags": "11000111100000111010100001100110101010001001010000001100100111111111110012121112111122121221121111122122122212211212212221221212222211112212121111111111111111111111", "positions_angstrom": [[1.519, 8.316, 15.658], [6.622, 1.164, 10.37], [5.775, 4.204, 5.276], [0.482, 7.724, 5.919], [7.397, 4.171, 7.285], [2.837, 3.659, 9.69], [4.513, 10.124, 11.62], [5.603, 7.394, 12.22], [6.409, 4.046, 12.334], [7.151, 4.893, 5.839], [1.87, 5.605, 8.154], [2.647, 4.184, 8.164], [4.549, 8.046, 6.177], [10.038, 4.964, 7.15], [6.836, 2.416, 9.361], [7.026, 5.263, 10.06], [6.286, 6.602, 9.555], [0.224, 9.252, 5.374], [7.482, 7.721, 9.515], [6.677, 8.81, 7.29], [5.099, 0.958, 10.904], [1.114, 0.074, 5.827], [10.056, 5.0, 5.519], [2.691, 8.866, 8.08], [0.391, 0.531, 7.195], [0.215, 6.586, 11.994], [2.122, 3.255, 11.094], [0.072, 7.45, 7.494], [1.223, 1.496, 5.046], [10.048, 5.802, 9.589], [10.117, -0.005, 11.696], [8.544, 4.627, 5.015], [2.378, 9.009, 9.628], [0.797, 4.043, 5.039], [1.54, 1.748, 11.052], [3.434, 2.932, 5.33], [6.987, 10.273, 9.597], [5.918, 7.465, 6.808], [4.088, 4.281, 7.429], [10.306, 6.548, 5.037], [4.924, 6.87, 13.569], [8.363, 1.619, 7.38], [0.286, 5.98, 8.175], [0.781, 4.139, 11.246], [2.669, 10.062, 5.88], [7.331, 5.134, 11.638], [9.507, 0.617, 8.003], [7.537, 9.067, 8.635], [5.611, 6.534, 8.1], [2.092, 7.518, 5.867], [8.942, 9.605, 8.107], [4.738, 3.371, 6.233], [7.412, 1.383, 11.776], [9.864, 1.302, 9.439], [7.131, 2.637, 7.77], [1.788, 3.089, 7.292], [8.899, 4.779, 11.842], [5.706, 2.26, 7.003], [6.842, 6.506, 5.871], [7.096, 6.598, 12.427], [3.692, 9.371, 10.469], [0.421, 0.694, 10.53], [6.136, 9.485, 15.321], [5.19, 6.927, 10.711], [3.039, 3.362, 12.432], [1.813, 7.652, 10.288], [5.664, 9.028, 12.113], [1.255, 10.116, 9.692], [1.768, 7.136, 11.814], [10.241, 5.321, 11.108], [1.808, 2.898, 5.655], [3.081, 8.616, 6.514], [1.739, 8.232, 13.045], [1.181, 8.699, 22.609], [5.321, 2.06, 14.223], [4.681, 8.697, 22.604], [1.314, 7.509, 18.71], [7.012, 2.571, 13.534], [-0.542, 4.846, 16.789], [2.932, 2.299, 22.171], [9.723, 7.79, 17.348], [2.68, 1.214, 18.509], [4.659, 0.255, 18.842], [6.662, 5.299, 16.772], [2.934, 3.769, 20.78], [6.433, 3.768, 20.789], [1.602, 3.818, 16.685], [1.19, 6.256, 22.553], [2.947, 5.396, 16.801], [-0.569, 3.772, 20.792], [6.431, 2.295, 22.175], [1.25, 4.961, 18.831], [0.394, 3.129, 15.125], [8.181, 6.255, 22.56], [3.067, 6.394, 18.537], [-0.385, 6.148, 18.468], [9.415, 6.9, 14.692], [6.182, 2.739, 17.345], [-0.434, -0.177, 16.826], [1.185, 3.448, 22.6], [6.435, 1.042, 20.589], [8.031, 3.827, 17.404], [2.94, 6.297, 20.594], [-0.576, 1.046, 20.594], [8.154, 2.445, 18.937], [4.684, 4.886, 21.077], [-0.571, 9.017, 20.795], [6.434, 6.295, 20.598], [2.946, 3.406, 15.186], [2.93, 9.017, 20.788], [8.179, 3.446, 22.608], [9.72, 1.178, 18.435], [-0.243, 1.186, 15.202], [2.933, 7.548, 22.181], [0.998, 8.998, 17.477], [-0.569, 7.55, 22.188], [8.181, 4.887, 21.084], [1.032, -0.072, 19.005], [4.682, 1.003, 22.541], [6.431, 7.547, 22.185], [2.93, 1.042, 20.589], [4.939, 4.888, 15.026], [6.433, 9.014, 20.79], [4.683, 6.253, 22.554], [6.538, 5.949, 14.864], [-0.57, 2.299, 22.179], [4.575, 5.023, 18.857], [4.682, 10.131, 21.072], [-0.567, 6.298, 20.603], [8.179, 8.698, 22.613], [1.18, 10.134, 21.077], [4.679, 3.445, 22.601], [4.76, 4.211, 16.994], [1.745, 0.783, 14.663], [3.37, 2.831, 17.649], [8.172, -0.132, 18.896], [1.18, 1.007, 22.545], [8.18, 10.135, 21.078], [6.605, 1.068, 18.48], [1.184, 4.888, 21.078], [1.306, 5.556, 14.493], [8.177, 1.004, 22.552], [0.954, 2.202, 17.83], [4.145, 7.887, 17.982], [2.645, 9.554, 14.425], [8.593, -0.044, 12.876], [6.245, 10.155, 16.855], [7.829, 4.291, 14.623], [2.831, 6.016, 12.105], [8.974, 2.079, 16.659], [2.728, -0.241, 17.102], [6.858, 7.977, 15.448], [3.361, 1.963, 13.884], [7.022, 10.259, 14.263], [9.738, 9.76, 14.369], [8.884, 1.729, 13.84], [4.443, 9.5, 17.329], [0.697, 7.293, 14.359], [8.444, 5.09, 18.913], [9.865, 4.769, 14.706], [8.871, 8.576, 15.718], [3.228, 5.075, 13.832], [4.517, 9.327, 15.303], [3.615, 0.045, 12.882]]}, "run_times": ["melt and quench of 2 cells with the learned potential PET-MAD, 64 runs (164 atoms): 4,152 to 5,146 s each on 4 vCPUs (AMD EPYC).", "r²SCAN relaxation, 127 runs (164 atoms): 97 to 1,127 s each on 16 vCPUs (AMD EPYC, Intel Xeon).", "HSE06 single point, 4 runs (164 atoms): 407 to 981 s each on 16 vCPUs (AMD EPYC, Intel Xeon)."]}